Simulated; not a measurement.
{"series": "Guests making the same hops into vacancies of amorphous Ir₄₅Ta₅₅, in which only the guest changes", "guest": "W", "host": "amorphous Ir₄₅Ta₅₅", "what": "One W atom on a site of Ir or Ta, hopping into a vacancy of that site's element beside it. A real glass needn't diffuse by vacancies, which can close up, above all when it's warm.", "method": "Plane-wave PAW DFT in our DFT code, in neutral cells at the host's own lattice, with a Gaussian smearing of 0.1 eV and no vibrational terms. r²SCAN relaxed the atoms to about 0.025 eV/Å, and ran climbing-image elastic bands to 0.06, at the one k-point (¼, ¼, ¼) and without the program's default test that a top has only one unstable direction. Its energies are single points with a search for lower electronic states, on a shifted 2×2×2 mesh, with a smooth cutoff centred on 570 eV, and are extrapolated to no smearing. PBEsol and RPBE have the same structures, scaled to the host's volume in that functional, with no relaxation or search of their own, so a very low barrier can come out negative. They start from r²SCAN's state, or for a foreign guest from V to Ni afresh, with a moment on it.", "search": "The learned potential PET-MAD-S 1.6 tried 24 random vacancies, each with up to three of its nearest like atoms. 20 stayed open at both ends of a hop with a barrier, and each took its easiest such hop. r²SCAN ran 12 of them for the host's own atom, and these are among those that it confirmed. So they aren't a fair sample of all its sites, and probably favour that atom over a guest. A guest starts from that atom's band. The potential also relaxed three bowed paths for it, and r²SCAN ran the lowest that went another way, if that was about as low. Other neighbours' hops, and the vacancy's way back round the guest, weren't tried.", "definitions": "The substitution energy is that of exchanging a host atom for the guest, with both elements as reservoirs. It and the binding count from any lower state to which the host relaxed once its atom was put back (host_settled_by_eV). A vacancy's formation energy is against its own element too. The binding is positive where the guest makes the vacancy cheaper to form. The barrier is the path's top over its start. The activation over the host's own atom is the guest's barrier, less that atom's on the same hop and less the binding. An element's reference is its crystal, relaxed in each functional: body-centred cubic W; face-centred cubic Ir; body-centred cubic Ta. A rate is (kT/h) exp(−barrier/kT), with that prefactor assumed, for a guest that is already at the start. It ignores the hop back, and so is no rate of diffusion. Neighbours lie within 0.45 Å of the sum of the two covalent radii. Charges and volumes are Bader's, and are null where the program warned of unstable basins at or beside the guest, and for Be, whose charges proved erratic. Moments are Hirshfeld's, and in a host that is otherwise no magnet a small one on the cell alone may be an artefact. atoms_near lists those within 3.6 Å of the guest, by their x, y and z from it in Å. band is at the one k-point, and gives each image's distance of the guest from its start in Å, and its energy in eV. Of the other bands, an unfinished one was usually stopped as too high, so its top is no saddle, and one to no well ends under 0.05 eV below its top. band's_warnings are the program's own codes. estimated_change_at_a_relaxed_volume_eV comes from the pressures and the bulk modulus, and isn't included in any value.", "lab_check": "This missed its check. In 14 cases in glasses of metals alone, changes between guests in the main method's mean activation over the host's own atom were set against those in measured activation energies of diffusion (Hahn et al., 1987; Dörner and Mehrer, 1991; Sharma et al., 1994; Faupel et al., 2003). They were off by a mean of 0.28 eV, or 99% of their measured size, and 3 of the 6 over 0.3 eV had the right sign. No barrier, binding, substitution energy or vacancy's energy was checked by itself.", "known_errors": "Sites differ, and one guest's barriers in one host scatter by a median 60% of their mean. A missed path leaves a barrier too high. Twice as many bowed paths from another seed moved 48 barriers by a mean of 0.000 eV (0.0% of their mean size). Going from the one k-point to the mesh moved 1309 barriers of voids and vacancies by a mean of 0.05 eV (5% of their mean size), and a 3×3×3 mesh then moved 16 voids' barriers by a mean of 0.02 eV (1% of their mean size). VASP's r²SCAN, on the same structures, differed from 23 barriers by a mean of 0.005 eV (0.5% of their mean size). The test of a top's order left 13 voids' barriers unchanged, 12 of them in metallic glasses. Three more, in trial cells of nitrides, gave no comparison, as the repeat found a lower start. No larger cell was tried.", "the_host": {"cells": "3 periodic cells with no surface, chosen from four or five for a low energy and no strong Bragg peak, though so small a cell can be partly ordered or demixed. Learned potentials quenched them from the melt (NEP89, under 1 GPa, at about 40 and 100 K/ps; PET-MAD-S 1.6 at about 70 K/ps). The learned PET-MAD-S 1.6 annealed each briefly and kept whichever of 630 or more local disturbances, swaps of unlike atoms among them, lowered it, and r²SCAN relaxed it to about zero stress. Such a glass can still settle further, and a deposited film can be more porous, less pure or crystalline.", "atoms_in_a_cell": {"Ir": 45, "Ta": 55}, "in_r²SCAN_without_spin": {"density_g_cm3": 18.39, "one_cell's_rough_bulk_modulus_GPa": 260, "states_at_the_Fermi_level_per_eV_and_atom": 0.63, "mean_Bader_charges_e": {"Ir": -1.43, "Ta": 1.17}}}, "over_the_hops": {"on_Ir_sites": {"substitution_energy_eV": {"count": 2, "mean": {"r²SCAN": 1.46, "PBEsol": 1.25, "RPBE": 1.29}, "r²SCAN's_range": [1.42, 1.5], "r²SCAN's_standard_error": 0.04, "methods'_agreement_beyond_0.05_eV": {"on_each_member's_sign": {"agree": 2, "disagree": 0}, "on_each_pair's_order": {"agree": 1, "disagree": 0}}}, "binding_to_the_vacancy_eV": {"count": 2, "mean": {"r²SCAN": -0.19, "PBEsol": -0.19, "RPBE": -0.19}, "r²SCAN's_range": [-0.23, -0.16], "r²SCAN's_standard_error": 0.04, "methods'_agreement_beyond_0.05_eV": {"on_each_member's_sign": {"agree": 2, "disagree": 0}, "on_each_pair's_order": {"agree": 0, "disagree": 0, "too_close_to_tell": 1}}}, "barrier_eV": {"count": 2, "mean": {"r²SCAN": 0.91, "PBEsol": 1.03, "RPBE": 0.88}, "r²SCAN's_range": [0.45, 1.37], "r²SCAN's_standard_error": 0.46, "methods'_agreement_beyond_0.05_eV": {"on_each_member's_sign": {"agree": 2, "disagree": 0}, "on_each_pair's_order": {"agree": 1, "disagree": 0}}}, "activation_over_the_host's_own_atom_eV": {"count": 2, "mean": {"r²SCAN": 0.04, "PBEsol": 0.07, "RPBE": 0.1}, "r²SCAN's_range": [-0.14, 0.22], "r²SCAN's_standard_error": 0.18, "methods'_agreement_beyond_0.05_eV": {"on_each_member's_sign": {"agree": 2, "disagree": 0}, "on_each_pair's_order": {"agree": 1, "disagree": 0}}}}, "on_Ta_sites": {"substitution_energy_eV": {"count": 2, "mean": {"r²SCAN": 0.35, "PBEsol": 0.28, "RPBE": 0.29}, "r²SCAN's_range": [0.25, 0.44], "r²SCAN's_standard_error": 0.1, "methods'_agreement_beyond_0.05_eV": {"on_each_member's_sign": {"agree": 2, "disagree": 0}, "on_each_pair's_order": {"agree": 1, "disagree": 0}}}, "binding_to_the_vacancy_eV": {"count": 2, "mean": {"r²SCAN": -0.56, "PBEsol": -0.53, "RPBE": -0.52}, "r²SCAN's_range": [-0.62, -0.49], "r²SCAN's_standard_error": 0.06, "methods'_agreement_beyond_0.05_eV": {"on_each_member's_sign": {"agree": 2, "disagree": 0}, "on_each_pair's_order": {"agree": 1, "disagree": 0}}}, "barrier_eV": {"count": 2, "mean": {"r²SCAN": 1.06, "PBEsol": 0.92, "RPBE": 0.97}, "r²SCAN's_range": [0.52, 1.6], "r²SCAN's_standard_error": 0.54, "methods'_agreement_beyond_0.05_eV": {"on_each_member's_sign": {"agree": 2, "disagree": 0}, "on_each_pair's_order": {"agree": 1, "disagree": 0}}}, "activation_over_the_host's_own_atom_eV": {"count": 2, "mean": {"r²SCAN": 1.07, "PBEsol": 1.01, "RPBE": 0.99}, "r²SCAN's_range": [0.84, 1.3], "r²SCAN's_standard_error": 0.23, "methods'_agreement_beyond_0.05_eV": {"on_each_member's_sign": {"agree": 2, "disagree": 0}, "on_each_pair's_order": {"agree": 1, "disagree": 0}}}}}, "hops": [{"hop": 1, "cell": 1, "between_sites_of": "Ta", "barrier_eV": {"r²SCAN": 0.52, "PBEsol": 0.39, "RPBE": 0.46}, "end_over_start_eV": {"r²SCAN": -0.12, "PBEsol": -0.22, "RPBE": -0.08}, "substitution_energy_eV": {"r²SCAN": 0.44, "PBEsol": 0.37, "RPBE": 0.39}, "binding_to_the_vacancy_eV": {"r²SCAN": -0.62, "PBEsol": -0.62, "RPBE": -0.59}, "activation_over_the_host's_own_atom_eV": {"r²SCAN": 0.84, "PBEsol": 0.8, "RPBE": 0.78}, "barrier_of_the_host's_own_atom_eV": {"r²SCAN": 0.3, "PBEsol": 0.21, "RPBE": 0.27}, "vacancy's_formation_energy_with_no_guest_eV": {"r²SCAN": 1.76, "PBEsol": 1.9, "RPBE": 1.63}, "log10_of_the_hop's_rate_per_s": {"100 °C": {"r²SCAN": 5.9, "PBEsol": 7.6, "RPBE": 6.7, "spread": 1.7}, "400 °C": {"r²SCAN": 9.3, "PBEsol": 10.2, "RPBE": 9.7, "spread": 0.9}}, "in_r²SCAN": {"with_no_vacancy": {"distance_from_the_site_Å": 0.0, "neighbours": {"Ir": {"count": 6, "shortest_Å": 2.61, "mean_Å": 2.75}, "Ta": {"count": 6, "shortest_Å": 2.61, "mean_Å": 2.91}}, "charge_e": 0.36, "volume_Å³": 15.1, "moment_μB": 0.0}, "at_the_start": {"neighbours": {"Ir": {"count": 6, "shortest_Å": 2.61, "mean_Å": 2.77}, "Ta": {"count": 6, "shortest_Å": 2.81, "mean_Å": 3.18}}, "charge_e": 0.61, "volume_Å³": 17.1, "moment_μB": 0.0, "atoms_near": "Ir 1.17 1.68 -1.62; Ir -0.55 1.70 1.92; Ir -0.38 -0.94 2.53; Ta 2.68 -0.20 -0.83; Ta -1.57 -2.27 0.60; Ta -2.75 0.38 0.64; Ir 1.09 -2.52 -0.82; Ir -1.37 2.45 -0.71; Ir 2.00 1.96 0.86; Ta 2.32 -0.11 2.31; Ta 1.40 -2.87 1.64"}, "at_the_top": {"neighbours": {"Ir": {"count": 8, "shortest_Å": 2.61, "mean_Å": 3.04}, "Ta": {"count": 4, "shortest_Å": 2.71, "mean_Å": 2.96}}, "charge_e": 0.57, "volume_Å³": 17.6, "moment_μB": 0.0, "atoms_near": "Ir 1.58 1.97 -0.68; Ir 1.80 -2.00 0.07; Ta -0.99 -2.05 1.47; Ta -2.38 0.64 1.38; Ir -0.92 2.70 0.06; Ir -2.64 -1.16 -0.61; Ta -0.56 -2.61 -1.32; Ir -0.01 1.69 2.52; Ta 3.30 0.19 -0.03; Ir -0.18 2.12 -2.61; Ir -2.67 1.38 -1.54; Ir 0.33 -0.84 3.34"}, "moving_most_across_the_top": "the guest", "at_the_end": {"neighbours": {"Ir": {"count": 7, "shortest_Å": 2.57, "mean_Å": 2.81}, "Ta": {"count": 5, "shortest_Å": 2.93, "mean_Å": 3.19}}, "charge_e": 0.78, "volume_Å³": 16.4, "moment_μB": 0.0}, "jump_Å": 1.68, "neighbours_left_behind": 5, "other_atoms_that_moved_over_1_Å": [], "band": [[0.0, 0.0], [0.2, 0.08], [0.5, 0.22], [1.0, 0.54], [1.4, 0.2], [1.6, -0.06], [1.7, -0.15]], "moved_with_spin": false, "rise_in_the_cell's_pressure_from_start_to_top_GPa": -0.54, "estimated_change_at_a_relaxed_volume_eV": {"barrier": -0.04}}}, {"hop": 2, "cell": 1, "between_sites_of": "Ta", "barrier_eV": {"r²SCAN": 1.6, "PBEsol": 1.45, "RPBE": 1.49}, "end_over_start_eV": {"r²SCAN": 0.75, "PBEsol": 0.65, "RPBE": 0.74}, "substitution_energy_eV": {"r²SCAN": 0.25, "PBEsol": 0.2, "RPBE": 0.2}, "binding_to_the_vacancy_eV": {"r²SCAN": -0.49, "PBEsol": -0.45, "RPBE": -0.46}, "activation_over_the_host's_own_atom_eV": {"r²SCAN": 1.3, "PBEsol": 1.22, "RPBE": 1.2}, "barrier_of_the_host's_own_atom_eV": {"r²SCAN": 0.8, "PBEsol": 0.68, "RPBE": 0.75}, "vacancy's_formation_energy_with_no_guest_eV": {"r²SCAN": 2.48, "PBEsol": 2.58, "RPBE": 2.29}, "log10_of_the_hop's_rate_per_s": {"100 °C": {"r²SCAN": -8.8, "PBEsol": -6.7, "RPBE": -7.2, "spread": 2.1}, "400 °C": {"r²SCAN": 1.1, "PBEsol": 2.3, "RPBE": 2.0, "spread": 1.2}}, "in_r²SCAN": {"with_no_vacancy": {"distance_from_the_site_Å": 0.0, "neighbours": {"Ir": {"count": 4, "shortest_Å": 2.68, "mean_Å": 2.76}, "Ta": {"count": 8, "shortest_Å": 2.69, "mean_Å": 2.88}}, "charge_e": -0.18, "volume_Å³": 17.0, "moment_μB": 0.0}, "at_the_start": {"neighbours": {"Ir": {"count": 4, "shortest_Å": 2.66, "mean_Å": 2.75}, "Ta": {"count": 8, "shortest_Å": 2.69, "mean_Å": 3.04}}, "charge_e": 0.12, "volume_Å³": 18.2, "moment_μB": 0.0, "atoms_near": "Ir 2.05 -0.81 -1.49; Ta -1.90 1.49 -1.19; Ir -0.59 -1.09 2.40; Ir -1.29 1.64 1.82; Ta 1.86 -1.70 1.19; Ta 0.58 2.75 0.47; Ir -0.47 -0.61 -2.76; Ta 2.70 1.04 0.34; Ta 1.00 1.81 -2.26; Ta -2.90 -0.22 1.05; Ta 1.29 0.81 2.82"}, "at_the_top": {"neighbours": {"Ir": {"count": 4, "shortest_Å": 2.59, "mean_Å": 2.71}, "Ta": {"count": 8, "shortest_Å": 2.87, "mean_Å": 3.33}}, "charge_e": 0.51, "volume_Å³": 18.2, "moment_μB": 0.0, "atoms_near": "Ir -0.19 0.00 2.58; Ir 2.38 0.19 -1.18; Ir -0.10 0.44 -2.69; Ir 1.31 -2.53 -0.11; Ta -2.47 -0.33 -1.42; Ta 2.40 -0.63 1.47; Ta -2.51 0.87 1.29; Ta -1.43 2.50 -0.97; Ir -0.88 2.73 2.04"}, "moving_most_across_the_top": "the guest", "at_the_end": {"neighbours": {"Ir": {"count": 7, "shortest_Å": 2.6, "mean_Å": 3.0}, "Ta": {"count": 7, "shortest_Å": 2.88, "mean_Å": 3.16}}, "charge_e": 0.58, "volume_Å³": 17.8, "moment_μB": 0.0}, "jump_Å": 2.24, "neighbours_left_behind": 6, "other_atoms_that_moved_over_1_Å": [], "band": [[0.0, 0.0], [0.4, 0.51], [1.1, 1.48], [1.6, 1.23], [2.0, 0.88], [2.2, 0.75], [2.2, 0.71]], "moved_with_spin": false, "rise_in_the_cell's_pressure_from_start_to_top_GPa": -0.49, "estimated_change_at_a_relaxed_volume_eV": {"barrier": -0.03}}}, {"hop": 3, "cell": 2, "between_sites_of": "Ir", "barrier_eV": {"r²SCAN": 1.37, "PBEsol": 1.52, "RPBE": 1.28}, "end_over_start_eV": {"r²SCAN": -0.57, "PBEsol": -0.3, "RPBE": -0.58}, "substitution_energy_eV": {"r²SCAN": 1.5, "PBEsol": 1.28, "RPBE": 1.33}, "binding_to_the_vacancy_eV": {"r²SCAN": -0.16, "PBEsol": -0.18, "RPBE": -0.15}, "activation_over_the_host's_own_atom_eV": {"r²SCAN": 0.22, "PBEsol": 0.26, "RPBE": 0.25}, "barrier_of_the_host's_own_atom_eV": {"r²SCAN": 1.31, "PBEsol": 1.44, "RPBE": 1.19}, "vacancy's_formation_energy_with_no_guest_eV": {"r²SCAN": 3.1, "PBEsol": 3.02, "RPBE": 2.92}, "log10_of_the_hop's_rate_per_s": {"100 °C": {"r²SCAN": -5.6, "PBEsol": -7.6, "RPBE": -4.4, "spread": 3.2}, "400 °C": {"r²SCAN": 2.9, "PBEsol": 1.8, "RPBE": 3.6, "spread": 1.8}}, "in_r²SCAN": {"with_no_vacancy": {"distance_from_the_site_Å": 0.2, "neighbours": {"Ir": {"count": 6, "shortest_Å": 2.64, "mean_Å": 2.81}, "Ta": {"count": 7, "shortest_Å": 2.73, "mean_Å": 2.91}}, "charge_e": 0.08, "volume_Å³": 15.8, "moment_μB": 0.0}, "at_the_start": {"neighbours": {"Ir": {"count": 5, "shortest_Å": 2.68, "mean_Å": 2.82}, "Ta": {"count": 7, "shortest_Å": 2.66, "mean_Å": 2.9}}, "charge_e": -0.21, "volume_Å³": 17.5, "moment_μB": 0.0, "atoms_near": "Ta -0.98 -0.77 -2.35; Ta 2.54 -0.71 0.47; Ir 1.23 2.32 0.55; Ir -1.89 -1.94 0.37; Ta -2.69 0.52 -0.19; Ir 0.06 -1.86 2.04; Ta 1.13 1.53 -2.07; Ta 0.86 0.54 2.64; Ta 0.65 -2.78 -0.53; Ir -1.23 1.96 1.85; Ir -1.11 2.62 -0.85"}, "at_the_top": {"neighbours": {"Ir": {"count": 3, "shortest_Å": 3.12, "mean_Å": 3.19}, "Ta": {"count": 9, "shortest_Å": 2.62, "mean_Å": 3.02}}, "charge_e": -0.5, "volume_Å³": 20.3, "moment_μB": 0.0, "atoms_near": "Ta 0.16 -2.50 0.75; Ta -2.11 -0.67 -1.45; Ta 1.94 -0.37 1.80; Ta 0.41 2.50 -0.92; Ta 2.24 -0.87 -1.37; Ir -2.39 -1.33 1.50; Ir 0.44 2.58 1.71; Ta 0.09 0.32 -3.25; Ir -1.96 1.84 -1.96; Ta -3.10 1.07 0.95; Ta 0.08 -2.70 -2.16; Ir -0.48 -1.30 3.22"}, "moving_most_across_the_top": "the guest", "at_the_end": {"neighbours": {"Ir": {"count": 1, "shortest_Å": 2.8, "mean_Å": 2.8}, "Ta": {"count": 10, "shortest_Å": 2.62, "mean_Å": 2.91}}, "charge_e": -1.03, "volume_Å³": 21.1, "moment_μB": 0.0}, "jump_Å": 2.83, "neighbours_left_behind": 8, "other_atoms_that_moved_over_1_Å": ["Ir 1.2"], "band": [[0.0, 0.0], [0.0, 0.0], [0.3, 0.41], [1.2, 1.27], [1.5, 1.3], [1.8, 1.12], [1.9, 1.02], [2.5, 0.7], [2.7, -0.19], [2.8, -0.36], [2.8, -0.53]], "moved_with_spin": false, "rise_in_the_cell's_pressure_from_start_to_top_GPa": 0.6, "estimated_change_at_a_relaxed_volume_eV": {"barrier": 0.02}}}, {"hop": 4, "cell": 3, "between_sites_of": "Ir", "barrier_eV": {"r²SCAN": 0.45, "PBEsol": 0.53, "RPBE": 0.48}, "end_over_start_eV": {"r²SCAN": 0.29, "PBEsol": 0.35, "RPBE": 0.3}, "substitution_energy_eV": {"r²SCAN": 1.42, "PBEsol": 1.22, "RPBE": 1.24}, "binding_to_the_vacancy_eV": {"r²SCAN": -0.23, "PBEsol": -0.19, "RPBE": -0.23}, "activation_over_the_host's_own_atom_eV": {"r²SCAN": -0.14, "PBEsol": -0.12, "RPBE": -0.05}, "barrier_of_the_host's_own_atom_eV": {"r²SCAN": 0.81, "PBEsol": 0.84, "RPBE": 0.77}, "vacancy's_formation_energy_with_no_guest_eV": {"r²SCAN": 2.31, "PBEsol": 2.32, "RPBE": 2.15}, "log10_of_the_hop's_rate_per_s": {"100 °C": {"r²SCAN": 6.9, "PBEsol": 5.7, "RPBE": 6.4, "spread": 1.2}, "400 °C": {"r²SCAN": 9.8, "PBEsol": 9.2, "RPBE": 9.5, "spread": 0.6}}, "in_r²SCAN": {"with_no_vacancy": {"distance_from_the_site_Å": 0.4, "neighbours": {"Ir": {"count": 4, "shortest_Å": 2.54, "mean_Å": 2.73}, "Ta": {"count": 9, "shortest_Å": 2.69, "mean_Å": 3.07}}, "charge_e": 0.07, "volume_Å³": 17.1, "moment_μB": 0.0}, "at_the_start": {"neighbours": {"Ir": {"count": 3, "shortest_Å": 2.59, "mean_Å": 2.76}, "Ta": {"count": 9, "shortest_Å": 2.65, "mean_Å": 3.06}}, "charge_e": -0.06, "volume_Å³": 18.6, "moment_μB": 0.0, "atoms_near": "Ir -0.46 -0.53 2.49; Ta 1.49 1.48 1.62; Ir -1.32 -1.20 -1.96; Ta 0.21 1.05 -2.54; Ta -0.83 -2.70 0.45; Ta 2.85 -0.57 -0.21; Ta -1.34 1.99 1.72; Ta -2.31 1.39 -1.20; Ir 2.02 2.10 -0.90; Ta 1.71 -2.22 1.83; Ta -0.22 3.36 -0.48"}, "at_the_top": {"neighbours": {"Ir": {"count": 4, "shortest_Å": 2.56, "mean_Å": 3.01}, "Ta": {"count": 8, "shortest_Å": 2.58, "mean_Å": 2.99}}, "charge_e": -0.06, "volume_Å³": 19.2, "moment_μB": 0.0, "atoms_near": "Ir -2.10 0.02 -1.46; Ta 2.51 0.39 0.48; Ta -1.66 -1.62 1.32; Ta -0.49 2.17 -1.96; Ta 1.08 -1.14 2.54; Ir 1.94 1.07 -2.05; Ta 0.81 2.06 2.20; Ta 0.82 -3.01 0.20; Ta -1.07 -2.43 -1.82; Ta 1.69 -1.70 -2.16; Ir 1.21 2.99 -0.17; Ir -1.22 0.59 2.95"}, "moving_most_across_the_top": "the guest", "at_the_end": {"neighbours": {"Ir": {"count": 4, "shortest_Å": 2.58, "mean_Å": 3.05}, "Ta": {"count": 8, "shortest_Å": 2.64, "mean_Å": 2.96}}, "charge_e": -0.15, "volume_Å³": 19.0, "moment_μB": 0.0}, "jump_Å": 2.03, "neighbours_left_behind": 6, "other_atoms_that_moved_over_1_Å": [], "band": [[0.0, 0.0], [0.2, 0.13], [0.8, 0.38], [1.3, 0.4], [1.4, 0.44], [1.8, 0.38], [2.0, 0.32]], "moved_with_spin": false, "rise_in_the_cell's_pressure_from_start_to_top_GPa": 0.26, "estimated_change_at_a_relaxed_volume_eV": {"barrier": 0.01}}}], "run_times": ["r²SCAN relaxations and elastic bands in our DFT code, for a hop into a vacancy, 3 runs (99 atoms): 33 to 50 s each on one H200.", "searches for lower electronic states, and single points in r²SCAN, PBEsol and RPBE, in our DFT code, 6 runs (99 to 100 atoms): 58 to 162 s each on one H200.", "a search for paths on the learned potential PET-MAD-S 1.6, 4 runs (99 atoms): 360 to 740 s each on 4 vCPUs (AMD EPYC, Intel Xeon).", "r²SCAN relaxations and elastic bands in our DFT code, for a hop into a vacancy, 4 runs (99 atoms): 662 to 4,835 s each on 16 vCPUs (AMD EPYC, AMD EPYC 9755, Intel Xeon).", "searches for lower electronic states, and single points in r²SCAN, PBEsol and RPBE, in our DFT code, 8 runs (99 to 100 atoms): 2,318 to 12,462 s each on 16 vCPUs (AMD EPYC 9755, Intel Xeon, Intel Xeon 6975P-C).", "r²SCAN relaxations in our DFT code, of a guest on the host's site, 4 runs (100 atoms): 210 to 341 s each on 8 vCPUs (AMD EPYC).", "r²SCAN relaxations and elastic bands in our DFT code, for a hop into a vacancy (99 atoms): 38 s on one H100.", "r²SCAN relaxation of an element's crystal in our DFT code, 3 runs (1 atoms): 9 to 21 s each on 8 vCPUs (AMD EPYC).", "PBEsol relaxation of an element's crystal in our DFT code, 3 runs (1 atoms): 7 to 20 s each on 8 vCPUs (AMD EPYC).", "RPBE relaxation of an element's crystal in our DFT code, 3 runs (1 atoms): 7 to 20 s each on 8 vCPUs (AMD EPYC).", "searches for lower electronic states, and single points in r²SCAN, PBEsol and RPBE, in our DFT code (100 atoms): 60 s on one H100."]}